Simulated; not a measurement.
{"formula": "Mn3Ge5", "space_group": "P-4n2", "property": "Bader charges", "method": {"name": "r²SCAN, with Bader's analysis of the density", "program": "our DFT code", "known_error": "In our tests on over 100 crystals, our DFT code's and VASP's mean charges of an element differed by 0.01 e in the median, and by about 0.3 e at most, in perchlorates, where our DFT code's match a calculation with all the electrons."}, "notes": ["Sites are numbered by element in the order of the structure's list, and are given only where an element's atoms differ by 0.05 e or more.", "A Bader charge is not an oxidation state: in a salt it's usually smaller, and in an alloy it also counts how the atoms share the space.", "Our own script averages the atoms' charges, and gives any maximum of the density on a bond between two like atoms of a non-metal or metalloid to those atoms.", "Electrons between the atoms, as in an electride, count as an atom's unless the density has a maximum there.", "The remaining notes are on the crystal's structure and ground state.", "r²SCAN can give a metal moments that are too large, or that the real one lacks, and can choose the wrong order."], "structure": {"cell": {"a": 5.827, "c": 14.184}, "sites": [["Mn", "2a", 0, 0, 0], ["Mn", "2c", 0, 0.5, 0.25], ["Mn", "4e", 0, 0, 0.3316], ["Mn", "4h", 0, 0.5, 0.5858], ["Ge", "4f", 0.3252, 0.1748, 0.25], ["Ge", "8i", 0.1625, 0.2683, 0.4503], ["Ge", "8i", 0.163, 0.8028, 0.1499]], "relaxed_in": "r²SCAN", "starting_structure": "a calculated one from the Materials Project"}, "values": {"mean_charges_e": {"Mn": 0.46, "Ge": -0.28}, "charges_of_unlike_sites_e": {"Mn1": 0.4, "Mn2": 0.52, "Mn3": 0.49, "Mn4": 0.44, "Ge1": -0.33, "Ge2": -0.23, "Ge3": -0.29}, "mean_basin_volumes_Å3": {"Mn": 11.6, "Ge": 17.1}}, "ground_state": {"method": "r²SCAN", "program": "our DFT code", "energy_above_hull_meV_per_atom": 151, "magnetic_order": "ferrimagnetic"}, "run_times": {"this_property": ["Our DFT code, r²SCAN single point with Bader charges (32 atoms, 196 k-points, spin-polarised): 5.9 min on 16 vCPUs (AMD EPYC)."]}}